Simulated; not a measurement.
{"formula": "Rb3Au2TlSb2", "space_group": "Pm", "property": "Mössbauer parameters", "of": {"nucleus": "197Au"}, "method": {"name": "r²SCAN+rVV10", "program": "dft", "known_error": "Those of linear gold(I) were 11 to 38% too small, and those of square-planar gold(III) up to 1.9 mm/s off, most of all where the measured one is near zero."}, "notes": ["Spin–orbit coupling is left out, which can move the gradients at and beside Au, Tl and Sb. In our tests it moved some heavy elements' by next to nothing, and Bi's in Bi₂Se₃ by over half.", "The line was fitted to shifts from −1.47 to +2.45 mm/s, so one outside that range may be further off.", "The remaining notes are on the crystal's structure and ground state.", "Without spin–orbit coupling, a narrow gap in r²SCAN+rVV10 of a compound of Sb, Te, Hg or Tl can be too wide as well as too narrow."], "values": {"sites": {"Au": {"isomer_shift_mm_per_s": null, "quadrupole_splitting_mm_per_s": -5.02, "Vzz_1e21_V_per_m2": -47.2, "asymmetry": 0.12, "Vzz_axis": "towards a neighbouring Sb"}}}, "structure": {"cell": {"a": 6.277, "b": 6.764, "c": 6.924, "beta": 110.29}, "sites": [["Rb", "1a", 0, 0, 0], ["Rb", "1a", 0.3733, 0, 0.6933], ["Rb", "1b", 0.0443, 0.5, 0.3027], ["Au", "2c", 0.5138, 0.2663, 0.1763], ["Tl", "1b", 0.6845, 0.5, 0.6156], ["Sb", "1a", 0.7734, 0, 0.4279], ["Sb", "1b", 0.269, 0.5, 0.8694]], "relaxed_in": "r²SCAN+rVV10", "starting_structure": "a calculated one from the Open Quantum Materials Database"}, "ground_state": {"method": "r²SCAN+rVV10", "program": "dft", "energy_above_hull_meV_per_atom": 42, "magnetic_order": "none"}, "notes_on_the_results": {"notes": ["The parameters are for atoms at rest. Velocities are for the γ ray of 77.3 keV. The splitting has the sign of eQVzz, for the ground level's tabulated quadrupole moment Q of +547 mb (Stone, IAEA, INDC(NDS)-0833, 2021).", "At Au the isomer shift comes out as +3.91 mm/s.", "By Löwdin's projections in the DFT code, Au's d orbitals hold 9.77 electrons, and dxy + dx²−y² − (dxz + dyz)/2 − dz² is +0.14, with z along the axis of Vzz. These counts move charge from anions to cations, so they compare only between sites with like neighbours, and to about 0.03 electron. A positive imbalance makes Vzz more positive, but uneven p orbitals, which aren't counted, often outweigh it.", "The isomer shift is against a source in Pt, from the density at the nucleus by a straight line that is fitted to the measured shifts of 12 sites. It misses those by nearly a fifth of their range, so the shift isn't given as a value."]}, "run_times": {"this_property": ["r²SCAN+rVV10 single point with electric field gradients (8 atoms, 150 k-points): 63 s on 4 vCPUs (Intel Xeon).", "r²SCAN+rVV10 single point (8 atoms, 150 k-points): 54 s on 4 vCPUs (Intel Xeon).", "Together these used 7.8 vCPU-minutes."]}}